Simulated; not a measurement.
{"formula": "FeCrIrO6", "space_group": "P-31c", "property": "relaxed structure and formation energy", "method": {"name": "r²SCAN+U (U = 2.5 eV on Fe and 1 eV on Cr)", "program": "dft", "known_error": "On oxides and halides with a U in our tests, it missed measured formation enthalpies by 0.03 eV per atom and volumes by 1% on average. Its competing phases and elements may have used any of our builds. Put on one zero, their energies agreed within 0.13 meV per atom in nine of ten, but about one magnetic run in fifty ended in another state."}, "notes": ["A learned potential took the relaxation's first steps, and DFT finished it. No distortion of lower symmetry was looked for, except any that an order of spins or orbitals brings, so the crystal may be unstable against one.", "The values with spin–orbit coupling rest on a further run, with no atom moved and the spins started along c. All the others leave it out.", "The hull is built from a list of measured and predicted phases of these elements, in the same method. Most of those were relaxed by a learned potential and then loosely by DFT, which in a few left the potential's cell as it was.", "The energies of the metals with a U, and of O₂, F₂ and Cl₂, each have a shift that is fitted to measured formation enthalpies.", "The formation energy is relative to Fe's fitted energy, Cr's fitted energy, fcc Ir and O₂'s fitted energy.", "Our list of phases has no other structure of this formula, so none was compared.", "The magnetic orders were compared without spin–orbit coupling, which is strong on Ir, and can change which is lowest.", "r²SCAN+U can choose the wrong magnetic order, or give one to a crystal that really has none."], "caution": "Some of these results are doubtful; see the notes after them.", "structure": {"cell": {"a": 4.92, "c": 8.798}, "sites": [["Fe", "2b", 0, 0, 0], ["Cr", "2c", "1/3", "2/3", 0.25], ["Ir", "2d", "2/3", "1/3", 0.25], ["O", "12i", 0.0012, 0.3429, 0.6285]], "relaxed_in": "r²SCAN+U (U = 2.5 eV on Fe and 1 eV on Cr)", "before_relaxation": {"source": "a calculated one from the Alexandria database", "space_group": "P-31c", "cell": {"a": 5.012, "c": 8.863}, "sites": [["Fe", "2b", 0, 0, 0], ["Cr", "2c", "1/3", "2/3", 0.25], ["Ir", "2d", "2/3", "1/3", 0.25], ["O", "12i", 0.0051, 0.3444, 0.6278]]}}, "values": {"formation_energy_eV_per_atom": -1.451, "energy_above_hull_meV_per_atom": 90, "band_gap_eV": 0.0, "states_at_fermi_level_per_eV_per_atom": 0.11, "unenhanced_sommerfeld_coefficient_mJ_per_K2_per_mol_of_atoms": 0.25, "density_g_per_cm3": 7.13, "volume_Å3_per_atom": 10.25, "magnetic_order": "ferrimagnetic", "kind_of_order_is_decided_in_this_method": true, "net_moment_μB_per_formula_unit": 5.0, "formation_energy_with_spin_orbit_eV_per_atom": -1.46, "band_gap_with_spin_orbit_eV": 0.0, "states_at_fermi_level_with_spin_orbit_per_eV_per_atom": 0.16, "dimensions_of_bonding": 3, "is_polar": false, "nearest_neighbours_Å": {"Cr–O": 1.94, "Ir–O": 1.94, "Fe–O": 2.03}, "neighbours": {"Fe": "6 O at 2.03 Å [FeO₆ octahedron]", "Cr": "6 O at 1.94 Å [CrO₆ octahedron, angles 86 to 93°]", "Ir": "6 O at 1.94 Å [IrO₆ octahedron, angles 86 to 92°]", "O": "1 Ir at 1.94 Å, 1 Cr at 1.94 Å and 1 Fe at 2.03 Å"}, "shortest_distances_of_other_pairs_Å": {"Cr–Ir": 2.84, "Fe–Cr": 3.59, "Fe–Ir": 3.59}, "lowest_mixture_of_other_formulas": [{"formula": "CrIr2O6", "space_group": "P4_2/mnm", "share_of_atoms": 0.5, "formation_energy_eV_per_atom": -1.424, "structure_is_from": "our own calculations"}, {"formula": "Fe2Cr3O12", "space_group": "Pbcn", "share_of_atoms": 0.315, "formation_energy_eV_per_atom": -1.631, "structure_is_from": "the Materials Project"}, {"formula": "Fe2O3", "space_group": "R-3c", "share_of_atoms": 0.185, "formation_energy_eV_per_atom": -1.703, "structure_is_from": "the Materials Project"}], "energy_above_that_mixture_meV_per_atom": 90}, "notes_on_the_results": {"notes": ["The states at the Fermi level are averaged over about 0.1 eV. Its bands overlap so little that this average may be what gives it most of them, so they and the Sommerfeld coefficient are only rough.", "Through its 6 O, Fe shares corners with 6 Cr and 6 Ir. Through its 6 O, Cr shares edges with 3 Ir, and corners with 6 Fe. Through its 6 O, Ir shares edges with 3 Cr, and corners with 6 Fe.", "The Cr ions lie on a symmetry axis and, by a rough count from the net moment, may have their d level partly filled, and no run started from a Jahn–Teller distortion that alternates from ion to ion. So r²SCAN+U could have missed a gap that needs such a distortion, or an order of the orbitals or charges.", "Occupations of the d shells' natural orbitals, out of 1 for each spin, with U = 1 eV on Cr and 2.5 eV on Fe: Fe, majority 0.99 × 3, 0.98 × 2 and minority 0.24 × 2, 0.11, 0.08 × 2; Cr, majority 0.94 × 2, 0.84, 0.35 × 2 and minority 0.26 × 2, 0.11 × 3.", "The electrons with a U may settle in several states, and this is the lowest that a search found in this cell.", "It has no gap, as the valence and conduction bands overlap, by at least 0.17 eV.", "With spin–orbit coupling it has no gap, as the valence and conduction bands, of both spins together, overlap by at least 0.20 eV. Without it there is none, as they overlap by at least 0.17 eV. The two overlaps come from different k-points, so a change in them needn't all be the coupling's.", "The crystal comes out as a metal with its U, which suits insulators: a U favours moments, and an order of charges or orbitals that would open a gap can be missed."]}, "run_times": {"relaxation_and_ground_state": ["The learned potential PET-OMat, first guess at the structure, which DFT may not use (18 atoms): 12 s on 4 vCPUs (AMD EPYC).", "r²SCAN+U single point (18 atoms, 75 k-points, spin-polarised): 2.4 min on 4 vCPUs (AMD EPYC).", "r²SCAN+U single point (18 atoms, 196 k-points, spin-polarised, light settings): 15 s on 16 vCPUs (AMD EPYC).", "r²SCAN+U search for the lowest filling of the orbitals, 2 runs (18 atoms, 18 k-points, spin-polarised, light settings): 10 to 24 s each on 4 vCPUs (AMD EPYC).", "r²SCAN+U single point, 19 runs (18 atoms): from 9 s (48 k-points, spin-polarised, light settings) to 35 s (75 k-points, spin-polarised) on 4 vCPUs (AMD EPYC), summing to 6.2 min.", "r²SCAN+U single point, 15 runs (spin-polarised): from 12 s (18 atoms, 196 k-points, light settings) to 6.0 min (72 atoms, 192 k-points) on 16 vCPUs (AMD EPYC), summing to 15 min.", "r²SCAN+U relaxation, 7 runs (spin-polarised): from 16 s (18 atoms, 320 k-points, 2 steps) to 2.9 min (72 atoms, 60 k-points, 8 steps) on 16 vCPUs (AMD EPYC), summing to 7.2 min.", "r²SCAN+U single point with band energies, 4 runs (18 atoms, 768 k-points, spin-polarised): from 21 s (bands at 33 k-points) to 68 s (bands at 476 k-points) on 16 vCPUs (AMD EPYC), summing to 2.5 min.", "r²SCAN+U single point with density of states (18 atoms, 144 k-points, 1,152-point k-mesh for the density of states, spin-polarised): 18 s on 16 vCPUs (AMD EPYC).", "r²SCAN+U+SOC single point with density of states (18 atoms, 144 k-points, 1,152-point k-mesh for the density of states): 54 s on 16 vCPUs (AMD EPYC).", "r²SCAN+U+SOC single point with band energies (18 atoms, 144 k-points, bands at 17 k-points): 25 s on 16 vCPUs (AMD EPYC).", "Together these used 7.6 vCPU-hours."]}}